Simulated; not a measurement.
{"formula": "CuV2S4", "space_group": "Fd-3m", "property": "core-level binding energy in X-ray photoemission", "of": {"line": "V 2p3/2"}, "method": {"name": "HSE06 without the valence electrons' spin–orbit coupling, with a core electron lifted to the Fermi level on one atom in a supercell of 56 atoms, and the valence electrons relaxed (ΔSCF)", "program": "dft", "known_error": "In our tests without moments, this calculation in HSE06 put 15 measured lines of elements past Ti too low by 0.4 to 2.8 eV, so only differences between one element's crystals should be set against measurements."}, "notes": ["The spins were started in the crystal's ferromagnetic order. The calculated moment on V, if it is real, would split the line into a multiplet. The hole's spin is lined up with it in the cheaper way, and only that one energy is given. Whether the hole leaves its atom in the same spin state isn't checked.", "The energies are the calculation's own, with no measured line to set their scale. In the supercell, the DFT code's search for a lower state of the electrons was off. Satellites, vibrations and surfaces are left out.", "The remaining notes are on the crystal's structure and ground state.", "A real form can lie above another if it is made at high pressure or temperature. DFT can also misrank two forms, as r²SCAN puts rutile above anatase, and hcp Co above bcc.", "Without a U, r²SCAN can turn an insulating sulfide or selenide with moments into a metal, as r²SCAN did GaV₄S₈ in our tests, though most such metals had no gap in HSE06 either.", "r²SCAN can give a metal moments that are too large, or that the real one lacks, and can choose the wrong order."], "caution": "The crystal's structure or ground state is in some doubt; see the notes after the results.", "values": {"binding_energy_from_the_fermi_level_eV": 510.44, "counted_from": "the Fermi level"}, "structure": {"origin_choice": 2, "cell": {"a": 9.857}, "sites": [["Cu", "8a", 0.125, 0.125, 0.125], ["V", "16d", 0.5, 0.5, 0.5], ["S", "32e", 0.2557, 0.2557, 0.2557]], "relaxed_in": "r²SCAN", "starting_structure": "a calculated one from the Materials Project"}, "ground_state": {"method": "r²SCAN", "program": "dft", "energy_above_hull_meV_per_atom": 20, "magnetic_order": "ferromagnetic"}, "notes_on_the_results": {"notes": ["The same calculation in plain r²SCAN gives 513.93 eV. Part of that difference is the core's own, and alike in all of the element's crystals.", "The remaining notes are on the crystal's structure and ground state.", "Another structure of this formula, one from the Materials Project in space group F-43m, lies 7 meV per atom below the crystal.", "The V ions lie on a symmetry axis and, by a rough count from the net moment, may have their d level partly filled, and no run started from a Jahn–Teller distortion that alternates from ion to ion. So r²SCAN could have missed a gap that needs such a distortion, or an order of the orbitals or charges."]}, "run_times": {"this_property": ["HSE06 single point (14 atoms, 128 k-points, spin-polarised): 2.9 min on 16 vCPUs (AMD EPYC).", "HSE06 ΔSCF core-level binding energy from a ground state and a core-hole run (56 atoms, 32 k-points, spin-polarised): 3.2 h on 32 vCPUs (Intel Xeon).", "r²SCAN single point (14 atoms, 128 k-points, spin-polarised): 12 s on 4 vCPUs (AMD EPYC).", "r²SCAN ΔSCF core-level binding energy from a ground state and a core-hole run (56 atoms, 32 k-points, spin-polarised): 3.7 min on 16 vCPUs (AMD EPYC).", "Together these used 104 vCPU-hours."]}}